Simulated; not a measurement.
{"formula": "Mg3Ag3Al2", "space_group": "Immm", "property": "Bader charges", "method": {"name": "r²SCAN, with Bader's analysis of the density", "program": "our DFT code", "known_error": "In our tests on over 100 crystals, our DFT code's and VASP's mean charges of an element differed by 0.01 e in the median, and by about 0.3 e at most, in perchlorates, where our DFT code's match a calculation with all the electrons."}, "notes": ["Sites are numbered by element in the order of the structure's list, and are given only where an element's atoms differ by 0.05 e or more.", "A Bader charge is not an oxidation state: in a salt it's usually smaller, and in an alloy it also counts how the atoms share the space.", "Our own script averages the atoms' charges, and gives any maximum of the density on a bond between two like atoms of a non-metal or metalloid to those atoms.", "Electrons between the atoms, as in an electride, count as an atom's unless the density has a maximum there."], "values": {"mean_charges_e": {"Mg": 1.56, "Ag": -1.52, "Al": -0.06}, "charges_of_unlike_sites_e": {"Ag1": -1.65, "Ag2": -1.46}, "mean_basin_volumes_Å3": {"Mg": 6.2, "Ag": 28.3, "Al": 19.1}}, "structure": {"cell": {"a": 3.23, "b": 4.715, "c": 18.62}, "sites": [["Mg", "2a", 0, 0, 0], ["Mg", "4j", 0.5, 0, 0.3757], ["Ag", "2c", 0.5, 0.5, 0], ["Ag", "4j", 0.5, 0, 0.1284], ["Al", "4i", 0, 0, 0.2441]], "relaxed_in": "r²SCAN", "starting_structure": "a calculated one from the Alexandria database"}, "ground_state": {"method": "r²SCAN", "program": "our DFT code", "energy_above_hull_meV_per_atom": 65, "magnetic_order": "none"}, "run_times": {"this_property": ["Our DFT code, r²SCAN single point with Bader charges (8 atoms, 640 k-points): 16 s on 4 vCPUs (AMD EPYC)."]}}